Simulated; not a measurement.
{"formula": "C14H12N2O5S", "space_group": "P2_1", "property": "relaxed structure and formation energy", "method": {"name": "r²SCAN+rVV10", "program": "dft", "known_error": "On molecular and organic crystals with hydrogen in our tests, none with a Hubbard U, it put 14 formation energies 0.1 eV per atom below their measured enthalpies, and made volumes 5% too small, on average. Its competing phases and elements may have used any of our builds. Put on one zero, their energies agreed within 0.13 meV per atom in nine of ten, but about one magnetic run in fifty ended in another state."}, "notes": ["The hull is built from a list of measured and predicted phases of these elements, in the same method. Most of those were relaxed by a learned potential and then loosely by DFT, which in a few left the potential's cell as it was.", "The formation energy leaves out zero-point energy, which matters with so much hydrogen, and in our tests those of compounds rich in N–H bonds lay 0.06 to 0.19 eV per atom below their measured enthalpies.", "The cohesive energy is relative to free atoms, and not to free molecules.", "An organic compound can lie far above the hull and still keep, since its bonds change only over high barriers.", "The groups are judged by their atoms' distances, and leave out bonds to metals.", "A label such as C1 counts that element's sites, in the structure's order.", "The formation energy is relative to graphite, H₂ molecules, O₂ molecules, N₂ molecules and orthorhombic S₈.", "Our list of phases has no other structure of this formula, so none was compared.", "In a crystal of molecules, the gap in r²SCAN+rVV10 was typically 35 to 45% narrower than by G₀W₀ in our tests."], "values": {"formation_energy_eV_per_atom": -0.196, "energy_above_hull_meV_per_atom": 328, "cohesive_energy_eV_per_atom": 4.99, "band_gap_eV": 2.54, "gap_is_direct": true, "least_direct_gap_eV": 2.54, "density_g_per_cm3": 1.63, "volume_Å3_per_atom": 9.58, "magnetic_order": "none", "covalent_groups_of_non_metals_per_formula_unit": {"C14H12N2O5S": 1}, "dimensions_of_bonding": 0, "is_polar": true, "nearest_neighbours_Å": {"H–N": 1.02, "C–H": 1.08, "C–O": 1.22, "O–N": 1.22, "C–C": 1.38, "O–S": 1.43}, "neighbours": {"C1": "1 O at 1.22 Å, 1 N at 1.39 Å and 1 C at 1.49 Å", "C2, C4, C5, C8, C10, C12, C13 and C14": "1 H at 1.08 to 1.09 Å and 2 C at 1.38 to 1.40 Å (C–C–C 118 to 122°)", "C3 and C11": "3 C at 1.40 to 1.50 Å", "C6": "2 C at 1.40 and 1.41 Å (122° apart) and 1 S at 1.76 Å", "C7": "3 H at 1.09 Å and 1 C at 1.50 Å", "C9": "2 C at 1.39 Å and 1 N at 1.46 Å", "H1": "1 N at 1.02 Å, facing 1 O at 1.94 Å (N–H···O 164°)", "H2, H3, H4, H5, H6, H7, H8, H9, H10, H11 and H12": "1 C at 1.08 to 1.09 Å", "O1": "1 C at 1.22 Å", "O2 and O3": "1 S at 1.43 to 1.44 Å", "O4 and O5": "1 N at 1.22 to 1.23 Å", "N1": "1 H at 1.02 Å, 1 C at 1.39 Å and 1 S at 1.67 Å (C–N–S 121°)", "N2": "2 O at 1.22 and 1.23 Å (124° apart) and 1 C at 1.46 Å", "S": "2 O at 1.43 and 1.44 Å (119° apart), 1 N at 1.67 Å and 1 C at 1.76 Å"}, "lowest_mixture_of_other_formulas": [{"formula": "C", "share_of_atoms": 0.397}, {"formula": "(NH4)2CO3·H2O", "space_group": "Pnma", "share_of_atoms": 0.25, "formation_energy_eV_per_atom": -0.855, "structure_is_from": "OQMD"}, {"formula": "(NH4)2SO4", "space_group": "Pna2_1", "share_of_atoms": 0.165, "formation_energy_eV_per_atom": -0.92, "structure_is_from": "the Materials Project"}, {"formula": "H2O", "space_group": "R-3", "share_of_atoms": 0.132, "formation_energy_eV_per_atom": -1.067, "structure_is_from": "the Materials Project"}, {"formula": "(NH4)2S5", "space_group": "P2_1/c", "share_of_atoms": 0.055, "formation_energy_eV_per_atom": -0.3, "structure_is_from": "the Materials Project"}], "energy_above_that_mixture_meV_per_atom": 328}, "structure": {"cell": {"a": 10.515, "b": 5.077, "c": 12.501, "beta": 102.55}, "sites": [["C", "2a", 0.0343, -0.048, 0.2851], ["C", "2a", 0.1268, 0.236, 0.4413], ["C", "2a", 0.1261, 0.1668, 0.333], ["C", "2a", 0.2059, 0.4376, 0.4921], ["C", "2a", 0.207, 0.2992, 0.2757], ["C", "2a", 0.2484, 0.3309, 0.8669], ["C", "2a", 0.2769, 0.6661, 0.0252], ["C", "2a", 0.2926, 0.2162, 0.7802], ["C", "2a", 0.285, 0.5662, 0.4334], ["C", "2a", 0.2873, 0.5, 0.326], ["C", "2a", 0.313, 0.5451, 0.9265], ["C", "2a", 0.4014, 0.3176, 0.7491], ["C", "2a", 0.4217, 0.643, 0.8922], ["C", "2a", 0.4645, 0.5344, 0.8042], ["H", "2a", 0.0383, 0.0516, 0.1223], ["H", "2a", 0.0633, 0.134, 0.485], ["H", "2a", 0.1725, 0.6867, 1.0176], ["H", "2a", 0.2052, 0.4957, 0.5751], ["H", "2a", 0.2071, 0.2487, 0.1915], ["H", "2a", 0.24, 0.0517, 0.7366], ["H", "2a", 0.3136, 0.5438, 0.0974], ["H", "2a", 0.3225, 0.8592, 0.0407], ["H", "2a", 0.351, 0.606, 0.2838], ["H", "2a", 0.4334, 0.232, 0.6802], ["H", "2a", 0.4725, 0.8101, 0.9359], ["H", "2a", 0.4531, 0.1198, 0.2225], ["O", "2a", 0.0207, 0.3176, 0.6582], ["O", "2a", 0.0782, -0.0487, 0.84], ["O", "2a", 0.097, 0.2331, 0.0048], ["O", "2a", 0.3673, 0.8325, 0.5818], ["O", "2a", 0.4294, 0.9079, 0.4306], ["N", "2a", 0.0144, 0.911, 0.1729], ["N", "2a", 0.3667, 0.7839, 0.4859], ["S", "2a", 0.1013, 0.2042, 0.8909]], "relaxed_in": "r²SCAN+rVV10", "before_relaxation": {"source": "a measured one from the Crystallography Open Database", "space_group": "P2_1", "cell": {"a": 11.088, "b": 5.349, "c": 12.344, "beta": 104.45}, "sites": [["C", "2a", 0.0346, 0, 0.2879], ["C", "2a", 0.1242, 0.2977, 0.4365], ["C", "2a", 0.1292, 0.2006, 0.3348], ["C", "2a", 0.2052, 0.4892, 0.4848], ["C", "2a", 0.2161, 0.282, 0.2817], ["C", "2a", 0.2374, 0.3486, 0.8669], ["C", "2a", 0.2636, 0.6847, 0.0192], ["C", "2a", 0.2784, 0.2321, 0.7843], ["C", "2a", 0.2906, 0.5687, 0.4292], ["C", "2a", 0.2986, 0.473, 0.3293], ["C", "2a", 0.3006, 0.5533, 0.9271], ["C", "2a", 0.3854, 0.3099, 0.757], ["C", "2a", 0.4082, 0.6277, 0.8968], ["C", "2a", 0.4478, 0.5134, 0.813], ["H", "2a", 0.031, 0.0406, 0.121], ["H", "2a", 0.0667, 0.2358, 0.4732], ["H", "2a", 0.1755, 0.7147, 0.9985], ["H", "2a", 0.2013, 0.5606, 0.5526], ["H", "2a", 0.2205, 0.2107, 0.214], ["H", "2a", 0.2334, 0.0986, 0.746], ["H", "2a", 0.2844, 0.5834, 0.0855], ["H", "2a", 0.3071, 0.8412, 0.0335], ["H", "2a", 0.3574, 0.5328, 0.2936], ["H", "2a", 0.4148, 0.2276, 0.7023], ["H", "2a", 0.4546, 0.7597, 0.9351], ["H", "2a", 0.4819, 0.0738, 0.2066], ["O", "2a", 0.0182, 0.3873, 0.6532], ["O", "2a", 0.0641, 0.0152, 0.8309], ["O", "2a", 0.0941, 0.2615, 0.0029], ["O", "2a", 0.3758, 0.8415, 0.5732], ["O", "2a", 0.4394, 0.8685, 0.4219], ["N", "2a", 0.0112, 0.9564, 0.1743], ["N", "2a", 0.3751, 0.7763, 0.4783], ["S", "2a", 0.0931, 0.2452, 0.8872]]}}, "measured": ["Measured at an unlisted temperature: a = 11.088 Å, b = 5.349 Å, c = 12.344 Å and β = 104.45° (Suchetan et al., Acta Crystallographica E, 2011; COD 2229584). The relaxed volume is 8.1% smaller. In the measured cell, the relaxed fractional coordinates put the farthest atom 0.52 Å from its measured place."], "notes_on_the_results": {"notes": ["DFT reaches this structure both by itself and after a learned potential has taken the relaxation's first steps. No distortion of lower symmetry was looked for, except any that an order of spins or orbitals brings, so the crystal may be unstable against one.", "Its volume ends 8% smaller than in the measured structure from which it began. The calculation leaves out thermal and zero-point expansion.", "The strongest bonds, judged by their lengths, form separate C₁₄H₁₂O₅N₂S groups, and the shortest contact between those is H–O at 1.94 Å. Between atoms other than H it is O–N at 2.89 Å.", "No moments survive from a start with parallel spins.", "The band gap is direct, at the zone-boundary point k = (0, 0.5, 0.5). The valence bands are as high at the zone-boundary point k = (0.5, 0.5, 0), to within 0.01 eV. The conduction bands are as low at the zone-boundary point k = (0, 0.5, 0), to within 0.01 eV. Here k is in the reciprocal axes of the conventional cell."]}, "run_times": {"relaxation_and_ground_state": ["The learned potential PET-MAD, first guess at the structure, which DFT may not use (68 atoms): 54 s on 4 vCPUs (AMD EPYC).", "r²SCAN+rVV10 single point, 2 runs (68 atoms, 16 k-points, spin-polarised): 15 to 39 s each on 16 vCPUs.", "r²SCAN+rVV10 relaxation, 4 runs (68 atoms): from 9 s (16 k-points, 2 steps) to 49 s (60 k-points, 2 steps) on 16 vCPUs, summing to 2.0 min.", "r²SCAN+rVV10 single point with band energies, 2 runs (68 atoms, 16 k-points): 40 s (bands at 48 k-points) and 53 s (bands at 44 k-points) on 16 vCPUs (Intel Xeon).", "Together these used 75 vCPU-minutes."]}}